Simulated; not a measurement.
{"formula": "La2CuZnAl6", "space_group": "P4mm", "property": "electric field gradients and quadrupole couplings", "method": {"name": "r²SCAN", "program": "dft", "known_error": "In our tests on 74 crystals, 83 quadrupole couplings of various elements lay typically 10% from the measured ones, and within 25% four times in five, though small ones can be far off."}, "notes": ["The gradients are for atoms at rest. Vzz is the tensor's principal value of largest size. A coupling is the size of eQVzz/h, for the isotope's tabulated quadrupole moment Q (Stone, IAEA, INDC(NDS)-0833, 2021). A site's number counts its element's sites in the structure's order."], "values": {"sites": {"La1": {"Vzz_1e21_V_per_m2": 4.97, "asymmetry": 0.0, "isotope": "139La", "quadrupole_coupling_size_MHz": 24.8, "highest_NQR_line_MHz": 5.31}, "La2": {"Vzz_1e21_V_per_m2": 6.43, "asymmetry": 0.0, "isotope": "139La", "quadrupole_coupling_size_MHz": 32.0, "highest_NQR_line_MHz": 6.86}, "Cu": {"Vzz_1e21_V_per_m2": 0.56, "asymmetry": 0.0, "Vzz_axis": "along c (towards a neighbouring Al)", "isotope": "63Cu", "quadrupole_coupling_size_MHz": 2.98, "highest_NQR_line_MHz": 1.49}, "Zn": {"Vzz_1e21_V_per_m2": 0.17, "asymmetry": 0.0, "isotope": "67Zn", "quadrupole_coupling_size_MHz": 0.504, "highest_NQR_line_MHz": 0.151}, "Al1": {"Vzz_1e21_V_per_m2": -0.51, "asymmetry": 0.0, "isotope": "27Al", "quadrupole_coupling_size_MHz": 1.81, "highest_NQR_line_MHz": 0.543}, "Al2": {"Vzz_1e21_V_per_m2": -0.07, "asymmetry": 0.0, "isotope": "27Al", "quadrupole_coupling_size_MHz": 0.24, "highest_NQR_line_MHz": 0.072}, "Al3": {"Vzz_1e21_V_per_m2": 1.67, "asymmetry": 0.74, "isotope": "27Al", "quadrupole_coupling_size_MHz": 5.91, "highest_NQR_line_MHz": 1.63}, "Al4": {"Vzz_1e21_V_per_m2": -1.85, "asymmetry": 0.41, "isotope": "27Al", "quadrupole_coupling_size_MHz": 6.55, "highest_NQR_line_MHz": 1.91}}}, "structure": {"cell": {"a": 4.296, "c": 10.793}, "sites": [["La", "1a", 0, 0, 0], ["La", "1b", 0.5, 0.5, 0.4976], ["Cu", "1a", 0, 0, 0.3681], ["Zn", "1b", 0.5, 0.5, 0.8746], ["Al", "1a", 0, 0, 0.5924], ["Al", "1b", 0.5, 0.5, 0.1045], ["Al", "2c", 0.5, 0, 0.2536], ["Al", "2c", 0.5, 0, 0.7442]], "relaxed_in": "r²SCAN", "starting_structure": "a guess, made by putting other elements into another crystal's structure, and relaxing or resizing it with learned potentials"}, "ground_state": {"method": "r²SCAN", "program": "dft", "energy_above_hull_meV_per_atom": 0, "magnetic_order": "none"}, "notes_on_the_results": {"notes": ["By Löwdin's projections, Cu's d orbitals hold 9.69 electrons, and dxy + dx²−y² − (dxz + dyz)/2 − dz² is 0.00, with z along the axis of Vzz. These counts move charge from anions to cations, so they compare only between sites with like neighbours, and to about 0.03 electron. A positive imbalance makes Vzz more positive, but uneven p orbitals, which aren't counted, often outweigh it.", "At La1, La2, Zn, Al1, Al2, Al3 and Al4, a coarser mesh of k-points may change the gradient by up to a quarter, or by 0.04 × 10²¹ V/m² where it is small."]}, "run_times": {"this_property": ["r²SCAN single point with electric field gradients, 2 runs (10 atoms): 11 s (968 k-points) and 26 s (1,960 k-points) on 16 vCPUs (AMD EPYC).", "r²SCAN single point (10 atoms, 432 k-points): 31 s on 4 vCPUs (AMD EPYC).", "Together these used 12 vCPU-minutes."]}}